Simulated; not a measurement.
{"formula": "CsZn4P3", "space_group": "P4/mmm", "property": "refractive index and optical absorption", "method": {"name": "r²SCAN by independent particles, moved to HSE06's gap, without excitons, local fields, phonons or spin–orbit coupling", "program": "dft", "known_error": "In our tests on 54 crystals with direct gaps over 1.2 eV, it missed the refractive index measured below the gap by 3% on average, while Abbe numbers were about a quarter too high, and absorption near the edge was often only half the measured."}, "caution": "Some of these results are doubtful; see the notes after them.", "values": {"refractive_index_at_long_wavelengths": 2.95, "electronic_permittivity": 8.69, "refractive_index_at_589_nm": 3.27, "refractive_index_at_589_nm_by_polarisation": {"across c": 3.32, "along c": 3.18}, "birefringence_at_long_wavelengths": 0.132, "birefringence_at_589_nm": 0.139, "abbe_number": null, "onset_of_direct_absorption_at_1_per_μm_eV": 2.25, "onset_above_band_gap_eV": 1.36, "onset_of_direct_absorption_at_10_per_μm_eV": 3.14, "direct_absorption_at_589_nm_per_μm": 0.58, "efficiency_of_an_ideal_solar_cell_0.5_μm_thick_by_direct_absorption_percent": 11.3}, "structure": {"cell": {"a": 4.056, "c": 10.421}, "sites": [["Cs", "1a", 0, 0, 0], ["Zn", "4i", 0, 0.5, 0.3491], ["P", "1b", 0, 0, 0.5], ["P", "2h", 0.5, 0.5, 0.227]], "relaxed_in": "r²SCAN", "starting_structure": "a measured one from the Crystallography Open Database"}, "ground_state": {"method": "r²SCAN", "program": "dft", "energy_above_hull_meV_per_atom": 0, "magnetic_order": "none"}, "notes_on_the_results": {"notes": ["Every transition is moved up by 0.50 eV, which makes the least direct gap 0.89 eV, as in HSE06. That is also its band gap.", "The transition across r²SCAN's least direct gap, at Γ, is weak: its Kane energy 2|p|²/m is 0.06 eV, as a mean over polarisations (0.09 across c and 0.00 along c). That is summed over the 2 transitions within about 0.03 eV of the lowest. The first transition at that point whose mean Kane energy is 1 eV or more lies 1.86 eV higher.", "Direct absorption that is under 1 per μm, but can still matter in a thick piece, begins at the least direct gap of 0.89 eV.", "Some polarisation reaches 1 per μm at 2.18 eV, and at 2.33 eV all of them do, a spread of 0.15 eV. By axis, it is first reached at 2.33 eV across c and 2.18 eV along c.", "Up to 8 eV, the mean ε₂, smoothed, has a peak of 20 at 4.4 eV.", "Light of 589 nm lies above the direct gap, so the index there is the real part of a complex one, which we haven't tested and which can change fast with the wavelength. The mean index rises by 0.3056 from 656 to 486 nm, for an Abbe number of 7.5, which doesn't count, since the crystal absorbs at or near those wavelengths.", "Sunlight (AM1.5G) offers 52.1 mA/cm² above the band gap of 0.89 eV, of which a film 500 nm thick on a mirror, with no reflection at its front, absorbs 21.2. With only the radiative loss of a perfect absorber with that gap, a film's efficiency would be 11.3%. That is as uncertain as the absorption near the edge.", "The shift exceeds the gap that it corrects, so the strength of the absorption near the edge is uncertain.", "The onsets share the error of HSE06's gap. In our tests on 27 semiconductors to which it gave under 1 eV, HSE06 missed the measured gap by 0.2 eV on average.", "The remaining notes are on the crystal's structure and ground state.", "Learned potentials relaxed some other structures of this formula and put them higher, and DFT didn't calculate them, so one may still be lower.", "In r²SCAN, a gap as narrow as this crystal's is often half the real one, or less."]}, "run_times": {"this_property": ["HSE06 single point with band energies (8 atoms, 147 k-points, bands at 1 k-point): 25 s on 16 vCPUs (AMD EPYC).", "r²SCAN single point with independent-particle optics, 2 runs (8 atoms, 196 k-points): 10 s (1 k-point for the optics, 11 empty bands) and 1.8 min (33 empty bands) on 4 vCPUs (AMD EPYC).", "Together these used 15 vCPU-minutes."]}}